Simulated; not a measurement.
{"formula": "La2Cu2As3O", "space_group": "P2_1/m", "property": "band gap", "method": {"name": "HSE06, without phonons or spin–orbit coupling", "program": "dft", "known_error": "In our tests HSE06 closed several narrow gaps, of up to 0.3 eV, and an optical one of 0.75 eV. A zero can also be false where the real crystal has a lower symmetry."}, "notes": ["The calculation keeps the crystal's symmetry, so it could miss a gap that needs orbitals or charges to order, or atoms to pair.", "The remaining notes are on the crystal's structure and ground state.", "r²SCAN binds monovalent Cu in oxides too weakly against divalent Cu and the metal, by about 0.1 eV for each Cu atom in our test against measurement. So it makes Cu₂O unstable against CuO and Cu, though the real one is stable."], "values": {"band_gap_eV": 0.0}, "structure": {"cell": {"a": 4.07, "b": 4.034, "c": 19.094, "beta": 90.71}, "sites": [["La", "2e", 0.2306, 0.25, 0.1324], ["La", "2e", 0.2537, 0.25, 0.5647], ["Cu", "2e", 0.7351, 0.25, 0.2717], ["Cu", "2e", 0.7608, 0.25, 0.7289], ["As", "2e", 0.2397, 0.25, 0.3408], ["As", "2e", 0.2656, 0.25, 0.8067], ["As", "2e", 0.6957, 0.25, 0.0022], ["O", "2e", 0.75, 0.25, 0.5003]], "relaxed_in": "r²SCAN", "starting_structure": "a guess, made by putting other elements into another crystal's structure, and relaxing or resizing it with learned potentials"}, "ground_state": {"method": "r²SCAN", "program": "dft", "energy_above_hull_meV_per_atom": 7, "band_gap_eV": 0.0, "magnetic_order": "none"}, "run_times": {"this_property": ["HSE06 single point with band energies (16 atoms, 50 k-points, bands at 9 k-points): 65 s on 16 vCPUs (AMD EPYC).", "HSE06 single point (16 atoms, 50 k-points): 34 s on 16 vCPUs (AMD EPYC).", "Together these used 26 vCPU-minutes."]}}